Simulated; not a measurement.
{"what": "The passage of one Zr atom through graphene with a single C vacancy whose 3 rim atoms are replaced by N.", "series": ["Metals through graphene with a single C vacancy whose 3 rim atoms are replaced by N (the metal changes)", "Zr through openings in graphene (the opening changes)"], "method": "Plane-wave PAW DFT in our DFT code, with a smooth cutoff about 510 eV, Gaussian smearing of 0.05 eV, a dipole correction and a search for lower electronic states at each minimum and top. Structures, and every value that names no other method, are from r²SCAN+rVV10 on a shifted 2×2 k-mesh, at its own lattice constant. The values of HSE06+rVV10, rev-vdW-DF2, RPBE are single points at those structures, and not their own minima or saddles. HSE06's rVV10 has our DFT code's own fitted damping. RPBE has no dispersion. Each value under energies includes the change that r²SCAN+rVV10 gave on a shifted 4×4 k-mesh. The periodic cell is neutral, with one guest, and the sheet free-standing, with no substrate, metal film or field. Energies are static, with no zero-point or thermal terms, and with collinear spin and no spin–orbit coupling.", "search": "The learned potential PET-MAD-S 1.6 proposed the structures: it dropped the atom on up to ten spots of each face (or of one, where they're alike) and put it at 16 random places in the sheet, all within 2.3 Å of the defect's middle, and relaxed 15 ways through, of which 1 had its minima relaxed in DFT. The minima and tops given here were then relaxed in r²SCAN+rVV10, with every atom free and the cell fixed, the tops by a climbing elastic band. The atom was also dropped into the widest channel in r²SCAN+rVV10 itself. The path is the lowest over all those hops, which may be joined through copies by symmetry. Hops that looked far lower than the highest weren't climbed. No path was tried on which the atom stays behind in place of one of the sheet's, so a lower route may exist. The landings and the path were chosen on the coarser k-mesh. In choosing the deepest minimum, two more within 0.15 eV of the lowest were also compared on the finer one.", "lab_check": "The barriers are unchecked, as we found no measured one for a metal's passage through a known opening. Against related measurements, mostly on supported sheets or bulk crystals, r²SCAN+rVV10 missed two of our marks. Taking a top under the free atom's energy plus 0.3 eV as passable, it gave 4 of 5 reported outcomes (3 of them inferred with DFT's help), but not the only one that was blocked, Au at bilayer silica. For K on graphene it gave a binding 46% (0.46 eV) stronger, and a height just over 7% lower, than those on graphite, against marks of 25% and 7%. It met our marks on 6 bond lengths in graphene's holes (1.2% off on average; 4 are EXAFS fits of N-doped carbon powders) and on adatoms' sites and magnetism (5 of 6 right, but not Co's site).", "known_errors": "The search can miss a lower path or minimum. A second one, with other random starts and twice the effort, moved 5 of 58 random cases' barriers by over 0.1 eV: one down by 0.4 eV (53%), and four up by 8 to 14%. Another learned potential led DFT to a barrier over 0.1 eV lower in 2 of 27 (by 4 to 5%), and to such a deeper minimum in 1 of 28 (by 7% of its binding). Cells about twice as large moved 10 barriers by 0.05 eV on average (1.5% of their mean, but 45% of the smallest), and their binding energies by up to 7%, though the cases that depend most on the k-mesh weren't among them. In 4 cases VASP, on the same structures, differed by up to 0.02 eV in the barrier (at most 8%) and up to 0.13 eV in the binding energy (29% of that one).", "definitions": "A minimum counts if the guest has pulled none of the sheet's atoms from its place and lies within 3.1 Å of the defect's axis, or else only where no other was found. A landing is the lowest such one that an atom dropped from that side relaxed into, which can lie within the sheet, or at which the proposed paths stopped at over 0.5 Å from the middle on that side, if the way from there has the same top. A barrier is the path's top over that landing, so it leaves out the energy to get away again afterwards. The binding energy is the free atom's and the empty sheet's, less that of the deepest minimum that counts, which needn't lie on the path. A height is over the sheet's middle plane, as that lies about the atom. The solid metal is hcp Zr.", "empty_sheet": {"cell": "N3C68", "unstrained_lattice_constant_A": 2.455, "faces_are_alike": true, "widest_straight_channel_radius_to_the_nuclei_A": 1.5, "buckling_A": 0.37, "cell_moment_muB": {"r²SCAN+rVV10": 1.0, "HSE06+rVV10": 1.0, "rev-vdW-DF2": 0.68, "RPBE": 0.87}, "work_function_of_the_upper_face_eV": 4.62, "about": "This is the lowest form that was found from starts near the plain cut. One whose atoms have hopped to other sites could be lower.", "largest_move_as_the_opening_relaxed_A": 0.21}, "free_atom_moment_muB": {"r²SCAN+rVV10": 4.0, "HSE06+rVV10": 4.0, "rev-vdW-DF2": 2.0, "RPBE": 2.0}, "outcome": "In r²SCAN+rVV10 the opening holds the atom 4.4 eV more tightly than the perfect sheet does, so getting away costs more than passing.", "energies": {"barrier_from_above_eV": {"r²SCAN+rVV10": 2.0, "HSE06+rVV10": 2.21, "rev-vdW-DF2": 1.83, "RPBE": 1.71}, "binding_energy_eV": {"r²SCAN+rVV10": 6.25, "HSE06+rVV10": 6.41, "rev-vdW-DF2": 6.68, "RPBE": 5.7}, "top_over_the_free_atom_eV": {"r²SCAN+rVV10": -4.22, "HSE06+rVV10": -4.16, "rev-vdW-DF2": -4.78, "RPBE": -3.92}, "top_over_the_deepest_minimum_eV": {"r²SCAN+rVV10": 2.03, "HSE06+rVV10": 2.25, "rev-vdW-DF2": 1.9, "RPBE": 1.78}, "deepest_minimum_over_the_solid_metal_eV": {"r²SCAN+rVV10": -0.29}, "top_over_the_solid_metal_eV": {"r²SCAN+rVV10": 1.73}, "deepest_minimum_over_an_adatom_on_the_perfect_sheet_eV": {"r²SCAN+rVV10": -4.39, "HSE06+rVV10": -4.4, "rev-vdW-DF2": -4.53, "RPBE": -4.31}, "top_over_an_adatom_on_the_perfect_sheet_eV": {"r²SCAN+rVV10": -2.36, "HSE06+rVV10": -2.15, "rev-vdW-DF2": -2.63, "RPBE": -2.53}}, "agreement": {"barrier_from_above": "The 4 functionals span 0.50 eV (25% of r²SCAN+rVV10's value), and agree on the sign.", "binding_energy": "The 4 functionals span 0.98 eV (16% of r²SCAN+rVV10's value), and agree on the sign.", "top_over_the_free_atom": "The 4 functionals span 0.86 eV (20% of r²SCAN+rVV10's value), and agree on the sign."}, "rates": {"about": "log₁₀ of the passages a second of an atom at the upper landing, by Arrhenius's law with an assumed, and not calculated, attempt frequency of 10¹³ per second. It leaves out getting away on the far side, and the atom's leaving by easier ways.", "at_100_C": {"r²SCAN+rVV10": -14.0, "HSE06+rVV10": -16.8, "rev-vdW-DF2": -11.7, "RPBE": -10.1, "spread_in_decades": 6.8}, "at_400_C": {"r²SCAN+rVV10": -2.0, "HSE06+rVV10": -3.5, "rev-vdW-DF2": -0.7, "RPBE": 0.2, "spread_in_decades": 3.7}}, "landing_from_above": {"height_A": 1.28, "nearest_neighbours_A": {"N": [2.07, 2.07, 2.13], "C": [2.34, 2.44]}, "guest_hirshfeld_moment_muB": 0.62, "guest_bader_charge_e": 1.78, "largest_move_of_a_sheet_atom_A": 0.71, "cell_moment_muB": {"r²SCAN+rVV10": 1.0, "HSE06+rVV10": 1.0, "rev-vdW-DF2": 0.74, "RPBE": 0.89}, "about_the_moments": "On the finer k-mesh r²SCAN+rVV10 gives the cell 0.7 μB, so these moments, and the splitting of any levels, come partly from the coarser one.", "work_function_of_the_upper_face_eV": 3.42}, "deepest_minimum": {"height_A": -1.27, "nearest_neighbours_A": {"N": [2.07, 2.08, 2.12], "C": [2.34, 2.4]}, "guest_hirshfeld_moment_muB": 0.52, "guest_bader_charge_e": 1.93, "largest_move_of_a_sheet_atom_A": 0.81, "cell_moment_muB": {"r²SCAN+rVV10": 0.0, "HSE06+rVV10": 1.0, "rev-vdW-DF2": 0.0, "RPBE": 0.0}, "about_the_moments": "On the finer k-mesh r²SCAN+rVV10 gives the cell 0.75 μB, so these moments, and the splitting of any levels, come partly from the coarser one.", "work_function_of_the_upper_face_eV": 4.05}, "top_of_the_path": {"height_A": -1.34, "nearest_neighbours_A": {"N": [1.91, 2.06, 2.12], "C": [2.57]}, "guest_hirshfeld_moment_muB": 0.7, "guest_bader_charge_e": 1.75, "sheet_bonds_opened": ["C–N from 1.34 to 1.98 Å"], "largest_move_of_a_sheet_atom_A": 1.68, "cell_moment_muB": {"r²SCAN+rVV10": 0.99, "HSE06+rVV10": 1.0, "rev-vdW-DF2": 0.89, "RPBE": 0.91}, "about_the_moments": "On the finer k-mesh r²SCAN+rVV10 gives the cell 0.65 μB, so these moments, and the splitting of any levels, come partly from the coarser one.", "work_function_of_the_upper_face_eV": 3.99, "energy_of_bending_the_sheet_alone_eV": 4.44}, "path": {"about": "From above to below, in r²SCAN+rVV10, without the finer mesh. Energies count from the landing from above, and the images' include the smearing's entropy.", "steps": [{"minimum_eV": 0.0, "height_A": 1.28, "nearest_neighbours_A": {"N": [2.07, 2.07, 2.13], "C": [2.34, 2.44]}}, {"hop": "not climbed, as it looked far lower than the highest"}, {"minimum_eV": 0.0, "height_A": 1.28, "nearest_neighbours_A": {"N": [2.07, 2.07, 2.13], "C": [2.34, 2.44]}}, {"hop": "climbed", "top_eV": 1.6, "images_height_A": [1.28, 1.22, 1.03, 0.29, -0.75, -1.0], "images_eV": [0.0, 0.2, 1.25, 1.6, 0.45, 0.22], "images_cell_moment_muB": [1.0, 1.0, 1.0, 0.0, 1.0, 1.0]}, {"minimum_eV": 0.22, "height_A": -1.0, "nearest_neighbours_A": {"N": [1.93, 2.18, 2.24], "C": [2.16, 2.52, 2.7, 2.7]}}, {"hop": "climbed", "top_eV": 2.05, "images_height_A": [-1.0, -1.34, -1.53, -1.3, -1.53, -1.28], "images_eV": [0.22, 2.05, 0.12, 0.07, 0.12, 0.0], "images_cell_moment_muB": [1.0, 1.0, 1.9, 1.0, 1.9, 1.0], "its_dips_relaxed": [{"minimum_eV": 0.05, "height_A": -1.27, "nearest_neighbours_A": {"N": [2.07, 2.08, 2.12], "C": [2.34, 2.4]}}]}, {"minimum_eV": 0.0, "height_A": -1.28, "nearest_neighbours_A": {"N": [2.07, 2.07, 2.13], "C": [2.34, 2.44]}}], "crosses_this_far_from_the_axis_A": 0.8}, "structures": {"about": "Cartesian positions in Å, from r²SCAN+rVV10, of the guest and of 24 of the sheet's atoms about its way.", "cell": [[14.728, 0.0, 0.0], [-7.364, 12.755, 0.0], [0.0, 0.0, 14.0]], "empty": ["N 1.30 -0.75 -0.04", "C -1.17 2.14 -0.05", "N -0.01 1.50 -0.17", "C -1.22 3.56 -0.01", "C 1.27 -2.08 0.02", "C 2.47 -2.84 0.02", "C 2.44 -0.06 -0.05", "C 3.70 -0.72 -0.03", "C 1.16 2.13 -0.10", "C 2.41 1.39 -0.09", "C 0.00 4.27 -0.02", "C 1.22 3.56 -0.03", "C 3.70 -2.13 0.00", "C 3.64 2.10 -0.06", "C -3.69 -0.72 0.01", "C -3.69 -2.13 0.02", "C -2.47 -2.83 0.03", "C -2.44 -0.05 0.07", "N -1.30 -0.74 0.20", "C -3.65 2.10 0.01", "C -2.41 1.39 0.01", "C 0.00 -4.20 0.05", "C -1.26 -2.08 0.10", "C 0.00 -2.78 0.07"], "landing_from_above": ["Zr 0.60 -0.27 1.15", "N 1.28 -0.76 -0.74", "C -1.21 2.15 0.19", "N -0.01 1.52 0.30", "C -1.23 3.56 0.09", "C 1.26 -2.11 -0.30", "C 2.47 -2.84 -0.17", "C 2.44 -0.05 -0.27", "C 3.69 -0.73 -0.19", "C 1.20 2.15 0.09", "C 2.40 1.38 -0.08", "C 0.00 4.27 0.09", "C 1.23 3.56 0.09", "C 3.71 -2.14 -0.21", "C 3.65 2.11 -0.02", "C -3.68 -0.71 0.08", "C -3.69 -2.13 0.06", "C -2.46 -2.84 0.03", "C -2.44 -0.03 0.18", "N -1.29 -0.75 0.29", "C -3.67 2.12 0.12", "C -2.43 1.40 0.19", "C 0.00 -4.22 -0.01", "C -1.26 -2.11 0.06", "C 0.01 -2.78 -0.08"], "deepest_minimum": ["Zr 0.55 -0.36 -1.13", "N 1.29 -0.73 0.77", "C -1.20 2.13 -0.16", "N 0.00 1.50 -0.26", "C -1.22 3.55 -0.07", "C 1.27 -2.09 0.27", "C 2.48 -2.83 0.18", "C 2.45 -0.04 0.30", "C 3.69 -0.72 0.17", "C 1.20 2.15 -0.05", "C 2.41 1.39 0.08", "C 0.00 4.26 -0.05", "C 1.23 3.55 -0.04", "C 3.71 -2.14 0.21", "C 3.66 2.11 0.01", "C -3.69 -0.71 -0.09", "C -3.70 -2.13 -0.08", "C -2.47 -2.85 -0.08", "C -2.46 -0.02 -0.18", "N -1.31 -0.75 -0.29", "C -3.67 2.12 -0.11", "C -2.43 1.40 -0.18", "C 0.00 -4.22 0.01", "C -1.27 -2.12 -0.08", "C 0.00 -2.77 0.08"], "top_of_the_path": ["Zr 0.14 -0.25 -1.72", "N 1.35 -0.82 -0.14", "C -1.24 2.16 -0.28", "N -0.03 1.51 -0.56", "C -1.23 3.55 -0.04", "C 1.31 -2.18 0.05", "C 2.50 -2.87 0.26", "C 2.47 -0.06 -0.04", "C 3.71 -0.73 0.16", "C 1.19 2.13 -0.30", "C 2.41 1.38 -0.17", "C 0.00 4.26 -0.06", "C 1.22 3.54 -0.14", "C 3.72 -2.15 0.26", "C 3.66 2.10 -0.05", "C -3.76 -0.68 -0.35", "C -3.67 -2.10 -0.40", "C -2.40 -2.81 -0.45", "C -2.63 0.09 -0.66", "N -1.72 -0.50 -1.41", "C -3.69 2.14 0.03", "C -2.48 1.45 -0.26", "C 0.02 -4.25 0.08", "C -1.12 -2.21 -0.63", "C 0.05 -2.84 -0.12"]}, "run_times": ["relaxation with r²SCAN+rVV10 in our DFT code (2 atoms): 4 s on 8 vCPUs (AMD EPYC).", "starting structures, relaxed by the learned potential PET-MAD-S 1.6 (71 atoms): 63 s on 4 vCPUs (AMD EPYC).", "r²SCAN+rVV10 relaxations in our DFT code, with searches for lower electronic states, 11 runs (71 to 72 atoms): 140 to 457 s each on 16 vCPUs (AMD EPYC, Intel Xeon, Intel Xeon 6975P-C).", "a search for resting places and paths, by the learned potential PET-MAD-S 1.6 (72 atoms): 1,055 s on 8 vCPUs (AMD EPYC).", "r²SCAN+rVV10 climbing elastic band in our DFT code, with a search for lower electronic states at its top, 2 runs (72 atoms): 970 to 2,280 s each on 16 vCPUs (AMD EPYC).", "single points in our DFT code, with searches for lower electronic states, by r²SCAN+rVV10, rev-vdW-DF2, RPBE, 6 runs (1 to 72 atoms): 148 to 1,191 s each on 16 vCPUs (AMD EPYC, Intel Xeon).", "HSE06+rVV10 single point in our DFT code, started from r²SCAN+rVV10's, with searches for lower electronic states, 4 runs (1 to 72 atoms): 24 to 43 s each on one H200.", "HSE06+rVV10 single point in our DFT code, started from r²SCAN+rVV10's, with searches for lower electronic states (72 atoms): 32 s on one H100.", "single points in our DFT code, with searches for lower electronic states, by r²SCAN+rVV10 (71 atoms): 207 s on 16 vCPUs (Intel Xeon).", "r²SCAN+rVV10 single points of the free atom in our DFT code, from 2 starts of its spin, with searches for lower electronic states (1 atoms): 140 s on 8 vCPUs (AMD EPYC).", "rev-vdW-DF2 single points of the free atom in our DFT code, from 2 starts of its spin, with searches for lower electronic states (1 atoms): 121 s on 8 vCPUs (AMD EPYC).", "RPBE single points of the free atom in our DFT code, from 2 starts of its spin, with searches for lower electronic states (1 atoms): 100 s on 8 vCPUs (AMD EPYC).", "HSE06+rVV10 single points of the free atom in our DFT code, from 2 starts of its spin, with searches for lower electronic states (1 atoms): 246 s on 8 vCPUs (AMD EPYC).", "r²SCAN+rVV10 relaxation of the solid metal in our DFT code (2 atoms): 12 s on 8 vCPUs (AMD EPYC)."]}